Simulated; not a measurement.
{"formula": "Rb3Pb2PuS6", "space_group": "C2/m", "property": "magnetic ground state among collinear orders", "method": {"name": "r²SCAN+rVV10", "program": "dft", "known_error": "On compounds of Ce, Yb and the actinides in our tests, it told rightly whether a magnet has a net moment or is an antiferromagnet in 29 of 41, and gave moments to 30 of 43 that have no magnetic order."}, "notes": ["The moments are spins alone, and a site's is that within a sphere whose radius is about 0.4 of its atom's shortest bond.", "A label such as S1 counts that element's sites, in the structure's order.", "The values with spin–orbit coupling rest on a further run, with no atom moved and the spins started along c. All the others leave it out. A small change in an actinide's spin doesn't show that the coupling matters little.", "A partly filled 5f shell has several states in r²SCAN, and a calculation can end in one that is up to 0.1 eV per atom above the lowest, with another gap and another ranking of the magnetic orders.", "The moments on plutonium are the spins alone, without the orbital moment, which opposes the spin and is usually as large or larger. The real moments on plutonium, and their order, may be quite different, or they may vanish.", "The fillings of the 5f orbitals in these states weren't compared, so some of the difference between them may not be a coupling of the spins.", "r²SCAN puts the filled 5f levels of plutonium too high and the empty ones too low, so the real gap may be much wider than r²SCAN's."], "caution": "Some of these results are doubtful; see the notes after them.", "structure": {"cell": {"a": 7.318, "b": 12.615, "c": 7.852, "beta": 107.9}, "sites": [["Rb", "2a", 0, 0, 0], ["Rb", "4g", 0, 0.3222, 0], ["Pb", "4h", 0, 0.1654, 0.5], ["Pu", "2d", 0, 0.5, 0.5], ["S", "4i", 0.268, 0, 0.7015], ["S", "8j", 0.2161, 0.349, 0.6968]], "relaxed_in": "r²SCAN+rVV10", "starting_structure": "a calculated one from the Alexandria database"}, "values": {"magnetic_order": "antiferromagnetic", "kind_of_order_is_decided_in_this_method": true, "net_moment_μB_per_formula_unit": 0.0, "site_moments_μB": {"Pu": [3.64, -3.64], "S1": [0.11, -0.11], "S2": [0.11, -0.11]}, "with_spin_orbit": {"sizes_of_spin_moments_μB": {"Pu": 3.36}}, "without_it_on_the_same_k_points": {"sizes_of_spin_moments_μB": {"Pu": 3.65}}, "list_of_orders": [{"order": "parallel spins", "energy_meV_per_magnetic_atom": 0}, {"order": "the ground state's order (spins opposed in half of the Pu–Pu pairs at 7.27 Å, all at 7.28 Å and none at 7.89 Å)", "energy_meV_per_magnetic_atom": 12.6}, {"order": "spins opposed in half of the Pu–Pu pairs at 7.27 Å, all at 7.28 Å and all at 7.89 Å", "energy_meV_per_magnetic_atom": 12.6}, {"order": "spins opposed in all of the Pu–Pu pairs at 7.27 Å, none at 7.28 Å and none at 7.89 Å", "energy_meV_per_magnetic_atom": 12.8}]}, "ground_state": {"method": "r²SCAN+rVV10", "program": "dft", "energy_above_hull_meV_per_atom": 3}, "notes_on_the_results": {"notes": ["By their coarse meshes of k-points, the list's energies can be several meV off.", "Spins are opposed in half of the Pu–Pu pairs at 7.29 Å and in all at 7.32 Å. The spins form alternating (110) layers, 6.1 Å apart. With its spins parallel, the net moment is 3.00 μB per formula unit, which counts the spin outside the spheres too.", "This is the lowest state found from seven collinear starts. The list's distances and energies, per Pu, are from rougher runs with fewer k-points, on the structure relaxed from parallel spins. With the two compared states relaxed and with the full k-points, this state lies 42 meV per Pu below parallel spins. The list leaves out further states, from +13.0 up."]}}